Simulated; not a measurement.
{"formula": "NbTeSe2", "space_group": "P2/m", "property": "plasma frequency and Fermi velocity", "method": {"name": "r²SCAN+rVV10", "program": "The DFT code and BoltzTraP2 26.3.1", "known_error": "In our tests on 28 metals, its plasma frequencies missed the measured ones by 13% in the median and were mostly too high, most of all in the magnets Fe and FeSn, at 1.7 and 2.6 times the measured."}, "notes": ["BoltzTraP2 interpolated the bands from 16368 irreducible k-points. The sums over the Fermi surface are at 300 K, without spin–orbit coupling. The plasma frequency is Drude's, unscreened. All electrons are taken to have one mean free path λ, which isn't calculated. Correlations that make electrons heavier are left out."], "structure": {"cell": {"a": 6.027, "b": 3.395, "c": 10.217, "beta": 100.44}, "sites": [["Nb", "1a", 0, 0, 0], ["Nb", "1e", 0.5, 0.5, 0], ["Te", "2m", 0.2278, 0, 0.5393], ["Se", "2m", 0.382, 0, 0.1667], ["Se", "2n", 0.1185, 0.5, 0.834]], "relaxed_in": "r²SCAN+rVV10", "starting_structure": "a calculated one from the Alexandria database"}, "values": {"plasma_frequency_eV": 3.74, "rms_fermi_velocity_1e5_m_per_s": 5.13, "resistivity_times_mean_free_path_1e-16_ohm_m2": 21.0, "lowest_plasma_frequency_eV": 1.43, "highest_plasma_frequency_eV": 5.51, "resistivity_times_mean_free_path_along_best_axis_1e-16_ohm_m2": 11.5, "resistivity_times_mean_free_path_along_worst_axis_1e-16_ohm_m2": 85.1}, "ground_state": {"method": "r²SCAN+rVV10", "program": "dft", "energy_above_hull_meV_per_atom": 106, "magnetic_order": "none"}, "notes_on_the_results": {"notes": ["The plasma frequency is 5.51 eV along b, 3.09 along a and 1.43 normal to the ab plane, with a root mean square of 3.74. On their own k-mesh, these sums have 0.52 states per eV and atom at the Fermi level.", "The resistivity times λ is 11.5 × 10⁻¹⁶ Ω m² along b, 22.6 at 2° from a and 85.1 at 2° from the normal to the ab plane, with a harmonic mean of 21.0."]}, "run_times": {"this_property": ["r²SCAN+rVV10 single point with band energies, 22 runs (8 atoms, 210 k-points): from 12 s (bands at 320 k-points) to 77 s (bands at 1,819 k-points) on 16 vCPUs, summing to 13 min.", "BoltzTraP2, band interpolation and Boltzmann transport, 4 runs (8 atoms, 6 bands): from 4 s (104 irreducible k-points) to 22 s (2,052 irreducible k-points) on 4 vCPUs (AMD EPYC), summing to 37 s.", "BoltzTraP2, band interpolation and Boltzmann transport, 2 runs (8 atoms, 6 bands): 77 s (5,782 irreducible k-points) and 18 min (16,368 irreducible k-points) on 32 vCPUs.", "Together these used 14 vCPU-hours."]}}